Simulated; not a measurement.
{"formula": "CaPd2Ge", "space_group": "Pnma", "property": "orbital make-up of the electronic states", "method": {"name": "r²SCAN, with Löwdin's projections of the states", "program": "our DFT code", "known_error": "In our tests on 61 crystals, our DFT code and VASP agreed within 0.05 eV on a centre and 1 point on a share nine times in ten, but another choice of orbitals often changes a share by 10 to 60% of itself, and typically moves a centre by 0.1 eV, or by 0.3 for an early metal's d and 0.7 for a metal's p."}, "notes": ["Our DFT code projects the states on free atoms' orbitals, made orthogonal by Löwdin's method, and our own script averages over energy, so counts and shares are approximate.", "A shell's centre is the mean energy of the middle 80% of its filled states, over all its element's atoms, and its marks are the means around their 10% and 90% points. Its count includes its share of the bonds, so a formally empty shell has one too.", "Energies are from the Fermi level, and states are counted down to −12 eV, or −17 for Ge 4s and Ge 4p. A shell may have gaps between its marks, so its centre is a mean and needn't be a level. Weight in a distant band can pull a mark far out, and the centre too.", "Densities of states are of both spins, and are converged to about 5%, except beside narrow peaks and in dips. Those at the Fermi level are averaged over about 0.1 eV, so beside a steep edge they take in its tail.", "The rest of the states lies in shells that aren't named, such as most elements' outer s, or in no orbital, as between the atoms. Most metals' empty p shells aren't projected on, so their neighbours' counts and shares take in part of that weight.", "The empty d shell of Ca is projected on for the shares, and not for the counts.", "The d shell of Ca is wide enough to take in part of the neighbours' states, so its weight at the Fermi level can be too high."], "values": {"filled_shells": {"Pd 4d": {"electrons_per_atom": 9.4, "centre_eV": -3.11, "lower_mark_eV": -4.7, "upper_mark_eV": -1.8}, "Ge 4s": {"electrons_per_atom": 1.5, "centre_eV": -9.07, "lower_mark_eV": -10.0, "upper_mark_eV": -3.3}, "Ge 4p": {"electrons_per_atom": 3.2, "centre_eV": -3.17, "lower_mark_eV": -5.3, "upper_mark_eV": -0.5}}, "states_at_the_fermi_level_per_eV_per_atom": 0.37, "mean_states_per_eV_per_atom_in_ranges_from_the_fermi_level": {"−1.5 to 0 eV": 0.45, "−0.3 to 0 eV": 0.38, "0 to 0.3 eV": 0.35, "0 to 1.5 eV": 0.34}, "shares_at_the_fermi_level_percent": {"Ge 4p": 36, "Pd 4d": 29, "Ca 3d": 16, "Ge 4s": 3, "the rest": 16}, "states_at_the_fermi_level_per_eV_per_atom_of_its_element": {"Ca 3d": 0.24, "Pd 4d": 0.22, "Ge 4s": 0.037, "Ge 4p": 0.52}}, "structure": {"cell": {"a": 7.537, "b": 7.019, "c": 5.576}, "sites": [["Ca", "4c", 0.0247, 0.25, 0.1326], ["Pd", "8d", 0.1693, 0.0539, 0.6009], ["Ge", "4c", 0.3741, 0.25, 0.8674]], "relaxed_in": "r²SCAN", "starting_structure": "a calculated one, made by putting other elements into a structure from the Materials Project or the Crystallography Open Database and relaxing it with the learned potential PET-OMat"}, "ground_state": {"method": "r²SCAN", "program": "our DFT code", "energy_above_hull_meV_per_atom": 0, "magnetic_order": "none"}, "notes_on_the_results": {"notes": ["Within 1.5 eV of the Fermi level the density of states, per eV and atom and averaged over about 0.1 eV, is highest (0.71) at the lower end of that range. Within 1.5 eV of the Fermi level it is lowest (0.28) at +0.45 eV."]}, "run_times": {"this_property": ["Our DFT code, r²SCAN single point with density of states, 2 runs (16 atoms, 175 k-points, 1,080-point k-mesh for the density of states): 50 to 56 s each on 16 vCPUs (AMD EPYC).", "Of these, the runs added for the analysis of the shells (methods run: r²SCAN) used 15 vCPU-minutes.", "Of these, the runs added for the analysis of the Fermi level (methods run: r²SCAN) used 13 vCPU-minutes.", "A calculation may also rest on runs that weren't added for it."]}}